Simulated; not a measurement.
{"what": "The least recoil energy that knocks F off a surface, as in sputtering and in the ion step of plasma atomic layer etching", "surface": "bare Mo(110), then modified (added F: 12 in the cell, or 14.3 per nm²)", "kick": "It's given to the F atom, along the outward normal.", "series": "Other records change the material, its ending, the modifier, its coverage, the kicked atoms or the angle.", "method": "Born–Oppenheimer molecular dynamics in plane-wave PAW DFT, with r²SCAN in VASP, a cutoff of 400 eV and no dipole correction. It has a shifted 2×2 mesh, Gaussian smearing of 0.2 eV, whose free energy it follows, and the PAW files F and Mo.", "search": "The kicked atoms are given one common velocity, and the rest start still, at 0 K. Velocity Verlet moves them on VASP's forces, with no thermostat and a time step that keeps each move under about 0.1 Å. As bonds stretch, the electrons are solved again from spin-polarised starts, and a lower state is taken. A trial near the threshold then goes back to about where that state became the lower. The energy that it still gains is added to the outward motion of the kicked atoms and their ligands. A trial ends once the leading atom has turned back, or has come clear, with whatever it carries, by 2.5 Å more than the covalent radii's sum and at least 4 Å, or by 0.8 Å less once it's over the whole slab and pulled by under 0.2 eV/Å. One that does neither in 1.6 ps or 700 steps, or that nears the slab's next image, counts as not leaving. One that is clear counts as leaving if it has energy to spare. That is its kinetic energy along the normal, less the binding that remains and the numerical drift of the total energy, of which a hot molecule, or one with atoms that weren't kicked, is charged only its rise's share. The binding comes from the slab and the fragment calculated apart, each neutral and as it stands. Kicks are tried until one that takes it off and one that doesn't lie within 6%. That assumes that a stronger kick never does less, which can fail where the atom runs into others or can take them with it. Where that seemed likely, a weaker kick was tried too.", "limits": "This is one site and one direction, and counts only the first flight. What leaves is taken to be neutral, and the electrons stay in their lowest state that was found. Their total spin is free to change, which a real flight may be too quick for, and would then cost more. There are no vibrations, which would spread the threshold, and no spin–orbit coupling, which would lower it for a heavy open-shell atom. It isn't the ion energy at which sputtering begins, since an ion passes on only part of its energy, and that has to be turned outwards.", "check_against_measurements": "Three thresholds in r²SCAN were checked against electron-beam damage. A threshold's largest part is the energy to free an atom, which was checked by 24 elements' cohesive energies, without zero-point or spin–orbit terms. In r²SCAN those are a mean of 0.36 eV (6%) off, and the differences between elements 0.51 eV (25%), of which 94% have the right sign. The three thresholds meet the marks that were set beforehand, but those differences miss theirs, of 20%, so a comparison between elemental solids is rough. Its bonds to other elements weren't checked.", "slab": "Mo₆₀F₁₂, over 84 Å². The slab was cut from the bulk crystal, with 5 atomic layers. The lowest 2 are held at the bulk's places. The modified layer is the lowest, in r²SCAN+rVV10 in our DFT code, of those that learned potentials proposed after 29,981 trial structures. A plasma leaves a layer that is less ordered, and often thicker. Its lattice is r²SCAN+rVV10's, from our DFT code. Its free atoms were relaxed in r²SCAN in VASP, to a largest force of 0.03 eV/Å.", "threshold_in_r²SCAN": {"eV": 5.35, "between_eV": [5.306, 5.598], "found": "where the spare energy vanishes, by interpolation", "the_F_leaves_just_above_it_as": "F", "ratio_to_the_frozen_removal_energy": 1.04}, "the_kicked_atoms": {"about": "In r²SCAN, before the kick. Bonds are judged by distance, up to 1.25 times the covalent radii's sum, but none is counted between a compound's cations, and only one for an H on a non-metal. Bader's charges scatter by about 0.1 e between like atoms.", "kicked_mass_Da": 19.0, "depth_of_the_F_under_the_highest_atom_Å": 0.0, "bonds_to_the_rest_Å": {"F–Mo": [2.07, 2.12]}, "Bader_charges_e": {"the_kicked_F": -0.62, "mean_of_the_atoms_that_hold_it": {"Mo": 0.62}}}, "frozen_removal_energy": {"about": "The energy to take the kicked atoms far away with every atom frozen, theirs and the slab's, as single points on the r²SCAN structure. The slab and the free atoms are each neutral, and each the lowest that a few starting spins led to. The other methods start from r²SCAN's electronic states, and only rVV10 has long-range dispersion. Nothing relaxes, so it's more than a desorption energy.", "eV": {"r²SCAN": 5.15, "r²SCAN+rVV10": 5.27, "PBEsol": 5.45, "RPBE": 4.64}, "the_methods": "agree that it costs energy", "spread_eV": 0.81, "spread_%_of_r²SCAN's": 15.8, "moments_in_r²SCAN_μB": {"free F": 1, "the slab that is left": 0.01}}, "trials_in_r²SCAN": [{"kick_eV": 5.306, "outcome": "F comes clear, but would fall back", "after_fs": 72, "steps_calculated": 32, "highest_rise_Å": 2.77, "kinetic_energy_along_the_normal_eV": 0.52, "binding_that_remains_eV": 0.57, "spare_eV": -0.04, "gained_by_changes_of_spin_state_eV": 0.03, "drift_of_the_total_energy_%_of_the_kick": 0.0}, {"kick_eV": 5.598, "outcome": "F leaves", "after_fs": 62, "steps_calculated": 31, "highest_rise_Å": 2.75, "kinetic_energy_along_the_normal_eV": 0.87, "binding_that_remains_eV": 0.57, "spare_eV": 0.26, "gained_by_changes_of_spin_state_eV": 0.03, "drift_of_the_total_energy_%_of_the_kick": 0.7}, {"kick_eV": 7.51, "outcome": "F leaves", "after_fs": 43, "steps_calculated": 33, "highest_rise_Å": 2.77, "drift_of_the_total_energy_%_of_the_kick": -4.7}], "the_slowest_flight_that_left": {"about": "In r²SCAN, after the kick of 5.598 eV. The rise, the kinetic energy and the pull are along the normal, for the centre of mass of the kicked atoms with any ligands that hung on them, less any that have broken away. Their moment is that within the PAW spheres, which hold only part of it.", "columns": ["fs", "rise_Å", "kinetic_energy_eV", "the_cell's_potential_energy_eV", "pull_back_eV_per_Å", "moment_μB"], "rows": [[7.41, 0.54, 4.41, 1.18, 3.24, 0.0], [16.27, 1.06, 2.79, 2.75, 2.64, 0.0], [25.51, 1.5, 1.78, 3.72, 1.94, 0.0], [39.66, 2.03, 1.14, 4.35, 0.54, 0.48], [56.27, 2.57, 0.93, 4.56, 0.26, 0.52]], "hardest_pull_eV_per_Å": 3.31, "at_a_rise_of_Å": 0.62, "as_F_comes_clear": {"angle_from_the_normal_deg": 2, "kinetic_energy_of_its_sideways_motion_eV": 0.0, "kinetic_energy_of_the_slab_eV": 0.15, "largest_move_of_an_atom_of_the_slab_Å": 0.13}}, "least_energy_of_a_particle_that_could_give_the_kick": {"about": "By the kinematics of one elastic head-on collision, from the r²SCAN threshold. They hold only for one direct hit from behind the atom, as by an electron that has crossed a thin foil, and aren't thresholds for a plasma's ions.", "an_ion_eV": {"He": 9.3, "Ne": 5.35, "Ar": 6.12, "Kr": 8.87, "Xe": 12.1}, "an_electron_keV": 44.4}, "tests_of_the_method": {"The frozen removal energy in r²SCAN on a shifted 4×4 mesh": {"eV": 5.18, "difference_eV": 0.03, "difference_%": 0.6}}, "structure": {"about": "In Å, with atoms counted from 0.", "cell": [[10.428, 0.0, 0.0], [-3.792, 8.044, 0.0], [0.0, 0.0, 24.6]], "symbols": ["Mo", "Mo", "Mo", "Mo", "Mo", "Mo", "Mo", "Mo", "Mo", "Mo", "Mo", "Mo", "Mo", "Mo", "Mo", "Mo", "Mo", "Mo", "Mo", "Mo", "Mo", "Mo", "Mo", "Mo", "Mo", "Mo", "Mo", "Mo", "Mo", "Mo", "Mo", "Mo", "Mo", "Mo", "Mo", "Mo", "Mo", "Mo", "Mo", "Mo", "Mo", "Mo", "F", "F", "F", "F", "F", "F", "Mo", "Mo", "Mo", "Mo", "Mo", "Mo", "Mo", "Mo", "Mo", "Mo", "Mo", "Mo", "Mo", "Mo", "Mo", "Mo", "Mo", "Mo", "F", "F", "F", "F", "F", "F"], "positions": [[-0.474, 4.692, 2.0], [0.0, 7.373, 2.0], [1.422, 0.67, 2.0], [1.896, 3.352, 2.0], [2.37, 6.033, 2.0], [4.266, 2.011, 2.0], [4.74, 4.692, 2.0], [5.214, 7.373, 2.0], [6.636, 0.67, 2.0], [7.11, 3.352, 2.0], [-2.844, 6.033, 2.0], [-0.948, 2.011, 2.0], [0.948, 5.362, 4.223], [5.214, 0.0, 4.223], [2.844, 1.341, 4.223], [3.318, 4.022, 4.223], [3.792, 6.703, 4.223], [5.688, 2.681, 4.223], [6.162, 5.362, 4.223], [0.0, 0.0, 4.223], [8.058, 1.341, 4.223], [-1.896, 4.022, 4.223], [-1.422, 6.703, 4.223], [0.474, 2.681, 4.223], [2.371, 6.013, 6.446], [6.636, 0.65, 6.447], [4.253, 2.03, 6.453], [4.727, 4.711, 6.453], [5.201, 7.393, 6.453], [7.11, 3.331, 6.446], [3.786, 6.741, 8.745], [8.052, 1.378, 8.745], [5.714, 2.68, 8.619], [6.188, 5.362, 8.619], [0.026, -0.001, 8.619], [-1.901, 4.059, 8.745], [5.27, 7.307, 10.789], [-0.892, 1.945, 10.789], [6.916, 3.46, 10.988], [-3.037, 6.142, 10.988], [1.229, 0.779, 10.988], [-0.418, 4.626, 10.789], [-0.965, 6.064, 12.201], [-2.966, 7.549, 12.566], [6.514, 2.187, 12.566], [8.989, 3.383, 12.201], [-1.913, 0.701, 12.201], [1.774, 4.868, 12.566], [7.584, 6.013, 6.446], [11.85, 0.65, 6.446], [9.467, 2.03, 6.453], [9.941, 4.711, 6.453], [10.415, 7.392, 6.453], [12.324, 3.331, 6.446], [9.0, 6.741, 8.745], [13.266, 1.378, 8.745], [10.928, 2.68, 8.619], [11.402, 5.362, 8.619], [5.24, -0.001, 8.619], [3.312, 4.059, 8.745], [10.484, 7.307, 10.789], [4.322, 1.945, 10.789], [12.13, 3.46, 10.988], [2.177, 6.142, 10.988], [6.442, 0.779, 10.988], [4.796, 4.626, 10.789], [4.249, 6.064, 12.201], [2.248, 7.549, 12.566], [11.727, 2.187, 12.566], [14.203, 3.383, 12.201], [3.301, 0.701, 12.201], [6.987, 4.868, 12.566]], "held_atoms": [0, 1, 2, 3, 4, 5, 6, 7, 8, 9, 10, 11, 12, 13, 14, 15, 16, 17, 18, 19, 20, 21, 22, 23], "kicked_atoms": [43], "direction_of_the_kick": [0, 0, 1], "moves_of_over_0.2_Å_by_the_end_of_the_trial_at_5.598_eV": {"F 43": [-0.02, 0.05, 2.75]}}, "run_times": ["r²SCAN relaxation in VASP (72 atoms): 718 s on 32 vCPUs (AMD EPYC).", "single point in VASP (r²SCAN), 7 runs (71 to 72 atoms): 234 to 1,235 s each on 32 vCPUs (AMD EPYC, Intel Xeon).", "single points of a free atom or molecule in VASP, in several spin states (r²SCAN) (1 atoms): 45 s on 16 vCPUs (AMD EPYC).", "a leg of a r²SCAN trajectory in VASP, 8 runs (72 atoms): 1,981 to 6,841 s each on 32 vCPUs (AMD EPYC, Intel Xeon).", "single points in VASP (r²SCAN, r²SCAN+rVV10, PBEsol, RPBE), 2 runs (71 to 72 atoms): 285 to 414 s each on 32 vCPUs (AMD EPYC).", "single points of a free atom or molecule in VASP, in several spin states (r²SCAN, r²SCAN+rVV10, PBEsol, RPBE) (1 atoms): 59 s on 16 vCPUs (AMD EPYC).", "r²SCAN single point in VASP, with Bader's charges by critic2 (72 atoms): 263 s on 32 vCPUs (AMD EPYC)."]}